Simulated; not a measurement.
{"formula": "K2CdPb", "space_group": "Cmcm", "property": "band gap under pressure", "method": {"name": "r²SCAN, from cells of slightly less and more volume with the shape and atoms relaxed, at 0 K", "program": "dft", "known_error": "In our tests of r²SCAN on nine mostly stiff crystals without moments, the gap's dE/d ln V was on average 1.0 eV from the measured one and its dE/dP 7 meV per GPa, though a soft crystal's error per GPa can be many times that."}, "notes": ["The remaining notes are on the crystal's structure and ground state.", "A measured crystal that otherwise matches it is reported with a distortion to a lower symmetry, which the calculated one lacks.", "The crystal's relaxation began in space group Ama2 with 8 atoms in the primitive cell, and ended within 0.03 Å of the higher symmetry of space group Cmcm.", "The ground state's two gaps alone don't show whether spin–orbit coupling has inverted the bands.", "Without spin–orbit coupling, the gap in r²SCAN of a compound of Pb, Bi or Po can be far wider than the real one, as it is in PbTe and Bi₂Te₃."], "caution": "Some of these results are doubtful; see the notes after them.", "structure": {"cell": {"a": 11.027, "b": 8.646, "c": 6.504}, "sites": [["K", "8g", 0.1736, 0.354, 0.25], ["Cd", "4a", 0, 0, 0], ["Pb", "4c", 0, 0.7285, 0.25]], "relaxed_in": "r²SCAN", "starting_structure": "a measured one from the Crystallography Open Database"}, "values": {"gap_slope_with_pressure_meV_per_GPa": -51.2, "gap_slope_with_log_volume_eV": 0.72, "least_direct_gap_slope_with_log_volume_eV": 0.2, "hydrostatic_bulk_modulus_GPa": 14.0}, "ground_state": {"method": "r²SCAN", "program": "dft", "energy_above_hull_meV_per_atom": 0, "band_gap_eV": 0.12, "band_gap_with_spin_orbit_eV": 0.24, "magnetic_order": "none"}, "notes_on_the_results": {"notes": ["With 1% less and more volume (steps of 0.01 in ln V), and the shape and atoms relaxed, the pressure changes by +0.14 and −0.14 GPa, which is a bulk modulus of 14.0 GPa. Each 1% of volume changes a by 0.37%, b by 0.26% and c by 0.37%.", "The r²SCAN gap changes by −7 meV when squeezed and by +7 meV when stretched, so dE/d ln V is 0.72 eV and dE/dP is −51.2 meV per GPa.", "The least direct gap changes by −2 meV when squeezed and by +2 meV when stretched, so its dE/d ln V is 0.20 eV and its dE/dP is −14.3 meV per GPa.", "A slope of under 1 eV in the volume is within the method's error, so even its sign is unsure.", "Spin–orbit coupling may invert the bands, and these values, which leave it out, could then be far off."]}, "run_times": {"this_property": ["r²SCAN relaxation in a fixed cell, 6 runs (8 atoms, 144 k-points): from 5 s (1 step) to 11 s (2 steps) on 16 vCPUs (AMD EPYC), summing to 51 s.", "r²SCAN single point with band energies, 3 runs (8 atoms, 105 k-points): from 8 s (bands at 76 k-points) to 11 s (bands at 96 k-points) on 16 vCPUs (AMD EPYC), summing to 27 s.", "Together these used 21 vCPU-minutes."]}}